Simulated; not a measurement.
{"formula": "PdS2", "space_group": "Pa-3", "property": "band gap", "method": {"name": "HSE06, without phonons or spin–orbit coupling", "program": "dft", "known_error": "In our tests HSE06 closed several narrow gaps, of up to 0.3 eV, and an optical one of 0.75 eV. A zero can also be false where the real crystal has a lower symmetry."}, "notes": ["The calculation keeps the crystal's symmetry, so it could miss a gap that needs orbitals or charges to order, or atoms to pair."], "caution": "The crystal's structure or ground state is in some doubt; see the notes after the results.", "values": {"band_gap_eV": 0.0}, "measured": ["Measured on PdS2 (Pbca): band gap 0.8 eV (powder, upper end of quoted experimental range 0.7-0.8 eV).", "Measured on PdS2 (Pbca): band gap 0.7 eV."], "structure": {"cell": {"a": 5.927}, "sites": [["Pd", "4a", 0, 0, 0], ["S", "8c", 0.4014, 0.4014, 0.4014]], "relaxed_in": "r²SCAN", "starting_structure": "a calculated one from the Open Quantum Materials Database"}, "ground_state": {"method": "r²SCAN", "program": "dft", "energy_above_hull_meV_per_atom": 75, "band_gap_eV": 0.0, "magnetic_order": "none"}, "notes_on_the_results": {"notes": ["The remaining notes are on the crystal's structure and ground state.", "The crystal lies 75 meV per atom above another structure of this formula, a measured one (COD 2310589) in space group Pbca."]}, "run_times": {"this_property": ["HSE06 single point with band energies (12 atoms, 5×5×5 k-mesh, bands at 5 k-points): 36 s on 16 vCPUs (AMD EPYC).", "HSE06 single point (12 atoms, 5×5×5 k-mesh): 21 s on 16 vCPUs (AMD EPYC).", "Together these used 15 vCPU-minutes."]}}